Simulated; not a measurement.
{"formula": "Ag2Au", "space_group": "Immm", "property": "Mössbauer parameters", "of": {"nucleus": "197Au"}, "method": {"name": "r²SCAN", "program": "dft", "known_error": "Those of linear gold(I) were 11 to 38% too small, and those of square-planar gold(III) up to 1.9 mm/s off, most of all where the measured one is near zero."}, "notes": ["Spin–orbit coupling is left out, which can move the gradients at and beside Au. In our tests it moved some heavy elements' by next to nothing, and Bi's in Bi₂Se₃ by over half."], "values": {"sites": {"Au": {"isomer_shift_mm_per_s": null, "quadrupole_splitting_mm_per_s": -0.72, "Vzz_1e21_V_per_m2": -6.63, "asymmetry": 0.38, "Vzz_axis": "along a (towards a neighbouring Au)"}}}, "structure": {"cell": {"a": 2.883, "b": 4.149, "c": 8.702}, "sites": [["Ag", "4i", 0, 0, 0.3332], ["Au", "2a", 0, 0, 0]], "relaxed_in": "r²SCAN", "starting_structure": "a calculated one from the Alexandria database"}, "ground_state": {"method": "r²SCAN", "program": "dft", "energy_above_hull_meV_per_atom": 0, "magnetic_order": "none"}, "notes_on_the_results": {"notes": ["The parameters are for atoms at rest. Velocities are for the γ ray of 77.3 keV. The splitting has the sign of eQVzz, for the ground level's tabulated quadrupole moment Q of +547 mb (Stone, IAEA, INDC(NDS)-0833, 2021).", "At Au the isomer shift comes out as +1.01 mm/s.", "By Löwdin's projections in the DFT code, Au's d orbitals hold 9.80 electrons, and dxy + dx²−y² − (dxz + dyz)/2 − dz² is +0.02, with z along the axis of Vzz. These counts move charge from anions to cations, so they compare only between sites with like neighbours, and to about 0.03 electron. A positive imbalance makes Vzz more positive, but uneven p orbitals, which aren't counted, often outweigh it.", "The isomer shift is against a source in Pt, from the density at the nucleus by a straight line that is fitted to the measured shifts of 12 sites. It misses those by nearly a fifth of their range, so the shift isn't given as a value."]}, "run_times": {"this_property": ["r²SCAN single point with electric field gradients (3 atoms, 19,773 k-points): 1.8 min on 4 vCPUs (Intel Xeon).", "r²SCAN single point with electric field gradients on a coarser k-mesh as a check (3 atoms, 8,192 k-points): 42 s on 4 vCPUs (Intel Xeon).", "r²SCAN single point (3 atoms, 4,320 k-points): 18 s on 4 vCPUs (AMD EPYC).", "Together these used 11 vCPU-minutes."]}}